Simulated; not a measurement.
{"formula": "SrMnPtO6", "space_group": "P312", "property": "orbital make-up of the electronic states", "method": {"name": "r²SCAN, with Löwdin's projections of the states", "program": "our DFT code", "known_error": "In our tests on 61 crystals, our DFT code and VASP agreed within 0.05 eV on a centre and 1 point on a share nine times in ten, but another choice of orbitals often changes a share by 10 to 60% of itself, and typically moves a centre by 0.1 eV, or by 0.3 for an early metal's d and 0.7 for a metal's p."}, "notes": ["Our DFT code projects the states on free atoms' orbitals, made orthogonal by Löwdin's method, and our own script averages over energy, so counts and shares are approximate.", "A shell's centre is the mean energy of the middle 80% of its filled states, over all its element's atoms, and its marks are the means around their 10% and 90% points. Its count includes its share of the bonds, so a formally empty shell has one too.", "What a shell has below the lowest energy that is counted, as in the 2s bands of N, O and F, is left out, so its count can be short.", "Energies are from the valence-band top, and states are counted down to −12 eV. A shell may have gaps between its marks, so its centre is a mean and needn't be a level. Weight in a distant band can pull a mark far out, and the centre too.", "The shares of the highest filled and the lowest empty state are means over any states that are degenerate with them. Those within 0.3 eV can differ, since a flatter band nearby can outweigh that state.", "The rest of the states lies in shells that aren't named, such as most elements' outer s, or in no orbital, as between the atoms. Most metals' empty p shells aren't projected on, so their neighbours' counts and shares take in part of that weight.", "The empty d shell of Sr is projected on for the shares, and not for the counts.", "The d shell of Sr is wide enough to take in part of the neighbours' states, so its weight in the filled states can be too high.", "These states are calculated without spin–orbit coupling, which would split Pt 5d, and could mix or swap the make-up of the band edges.", "The remaining notes are on the crystal's structure and ground state.", "With spin–orbit coupling a gap in r²SCAN is usually too narrow, so it needn't be nearer the real one than the gap without.", "The magnetic orders were compared without spin–orbit coupling, which is strong on Pt, and can change which is lowest.", "r²SCAN can choose the wrong magnetic order, or give one to a crystal that really has none."], "caution": "The crystal's structure or ground state is in some doubt; see the notes after the results.", "values": {"filled_shells": {"Mn 3d": {"electrons_per_atom": 4.8, "centre_eV": -3.49, "lower_mark_eV": -6.1, "upper_mark_eV": -0.8}, "Pt 5d": {"electrons_per_atom": 7.1, "centre_eV": -5.0, "lower_mark_eV": -6.7, "upper_mark_eV": -0.7}, "O 2p": {"electrons_per_atom": 4.9, "centre_eV": -3.06, "lower_mark_eV": -6.3, "upper_mark_eV": -0.8}}, "shares_within_0.3_eV_of_the_valence_band_top_percent": {"O 2p": 64, "Pt 5d": 24, "Mn 3d": 8, "Sr 4d": 2, "the rest": 2}, "shares_within_0.3_eV_of_the_conduction_band_bottom_percent": {"O 2p": 58, "Pt 5d": 28, "Mn 3d": 8, "Sr 4d": 2, "the rest": 4}, "shares_of_the_highest_filled_state_percent": {"O 2p": 71, "Pt 5d": 26, "Mn 3d": 1, "Sr 4d": 1, "the rest": 1}, "shares_of_the_lowest_empty_state_percent": {"O 2p": 61, "Pt 5d": 32, "Mn 3d": 3, "Sr 4d": 2, "the rest": 2}}, "structure": {"cell": {"a": 5.086, "c": 5.348}, "sites": [["Sr", "1a", 0, 0, 0], ["Mn", "1d", "1/3", "2/3", 0.5], ["Pt", "1f", "2/3", "1/3", 0.5], ["O", "6l", 0.0113, 0.3863, 0.6979]], "relaxed_in": "r²SCAN", "starting_structure": "a calculated one from the Alexandria database"}, "ground_state": {"method": "r²SCAN", "program": "our DFT code", "energy_above_hull_meV_per_atom": 74, "magnetic_order": "antiferromagnetic"}, "notes_on_the_results": {"notes": ["The remaining notes are on the crystal's structure and ground state.", "Against the structure on which the magnetic orders were first compared, the lowest one's relaxation strains the crystal by up to 1.9% and shifts atoms by up to 0.08 Å.", "Without a U, the gap in r²SCAN of a compound with moments on an open d shell can be several times too narrow."]}, "run_times": {"this_property": ["Our DFT code, r²SCAN single point with density of states, 2 runs (18 atoms, 147 k-points, 1,014-point k-mesh for the density of states, spin-polarised): 46 to 47 s each on 16 vCPUs (AMD EPYC).", "Of these, the runs added for the analysis of the shells (methods run: r²SCAN) used 13 vCPU-minutes.", "Of these, the runs added for the analysis of the band edges (methods run: r²SCAN) used 12 vCPU-minutes.", "A calculation may also rest on runs that weren't added for it."]}}